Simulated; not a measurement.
{"formula": "Ag5Sn2", "space_group": "C2/c", "property": "plasma frequency and Fermi velocity", "method": {"name": "r²SCAN", "program": "The DFT code and BoltzTraP2 26.3.1", "known_error": "In our tests on 28 metals, its plasma frequencies missed the measured ones by 13% in the median and were mostly too high, most of all in the magnets Fe and FeSn, at 1.7 and 2.6 times the measured."}, "notes": ["BoltzTraP2 interpolated the bands from 4348 irreducible k-points. The sums over the Fermi surface are at 300 K, without spin–orbit coupling. The plasma frequency is Drude's, unscreened. All electrons are taken to have one mean free path λ, which isn't calculated. Correlations that make electrons heavier are left out.", "The remaining notes are on the crystal's structure and ground state.", "r²SCAN puts grey tin, the reference for Sn, about 0.1 eV per atom too far below white tin, the metal (against the real difference in Mehl et al., arXiv:2010.07168). So a metal's formation energy can be about 0.1 eV too high for each Sn atom, as our fit to measured intermetallics also finds, with a wide scatter. That changes its energy above the hull only where elemental Sn is a competing phase."], "values": {"plasma_frequency_eV": 4.89, "rms_fermi_velocity_1e5_m_per_s": 7.84, "resistivity_times_mean_free_path_1e-16_ohm_m2": 17.4, "lowest_plasma_frequency_eV": 4.54, "highest_plasma_frequency_eV": 5.22, "resistivity_times_mean_free_path_along_best_axis_1e-16_ohm_m2": 16.1, "resistivity_times_mean_free_path_along_worst_axis_1e-16_ohm_m2": 18.8}, "structure": {"cell": {"a": 13.543, "b": 5.199, "c": 7.723, "beta": 94.41}, "sites": [["Ag", "4e", 0, 0.1582, 0.25], ["Ag", "8f", 0.1496, 0.1569, 0.9646], ["Ag", "8f", 0.2116, 0.3288, 0.3145], ["Sn", "8f", 0.0819, 0.3298, 0.6058]], "relaxed_in": "r²SCAN", "starting_structure": "a calculated one from the Alexandria database"}, "ground_state": {"method": "r²SCAN", "program": "dft", "energy_above_hull_meV_per_atom": 62, "magnetic_order": "none"}, "notes_on_the_results": {"notes": ["The plasma frequency is 5.22 eV at 7° from the normal to the ab plane, 4.87 at 7° from a and 4.54 along b, with a root mean square of 4.89. On their own k-mesh, these sums have 0.29 states per eV and atom at the Fermi level.", "The resistivity times λ is 16.1 × 10⁻¹⁶ Ω m² at 7° from the normal to the ab plane, 17.6 at 7° from a and 18.8 along b, with a harmonic mean of 17.4."]}, "run_times": {"this_property": ["r²SCAN single point with band energies, 17 runs (14 atoms, 192 k-points): from 23 s (bands at 85 k-points) to 79 s (bands at 622 k-points) on 16 vCPUs (Intel Xeon), summing to 16 min.", "BoltzTraP2, band interpolation and Boltzmann transport, 4 runs (14 atoms): from 5 s (7 bands, 85 irreducible k-points) to 18 s (7 bands, 1,662 irreducible k-points) on 4 vCPUs (AMD EPYC), summing to 36 s.", "BoltzTraP2, band interpolation and Boltzmann transport (14 atoms, 7 bands, 4,348 irreducible k-points): 54 s on 32 vCPUs (AMD EPYC).", "Together these used 4.7 vCPU-hours."]}}